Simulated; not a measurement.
{"formula": "Ba2Au6Si3", "space_group": "P-62m", "property": "relaxed structure and formation energy", "method": {"name": "r²SCAN", "program": "dft", "known_error": "On alloys and other crystals with few anions or none in our tests, it missed measured formation enthalpies by 0.05 eV per atom and volumes by 1.5% on average. Its competing phases and elements may have used any of our builds. Put on one zero, their energies agreed within 0.13 meV per atom in nine of ten, but about one magnetic run in fifty ended in another state."}, "notes": ["The values with spin–orbit coupling rest on a further run, with no atom moved. All the others leave it out.", "The hull is built from a list of measured and predicted phases of these elements, in the same method. Most of those were relaxed by a learned potential and then loosely by DFT, which in a few left the potential's cell as it was.", "In our tests the cohesive energies of 22 transition metals missed by 0.4 eV per atom on average, and a compound carries its elements' errors in proportion.", "The states at the Fermi level are averaged over about 0.1 eV.", "A label such as Au1 counts that element's sites, in the structure's order.", "The formation energy is relative to bcc Ba, fcc Au and diamond Si.", "Our list of phases has no other structure of this formula, so none was compared."], "structure": {"cell": {"a": 7.857, "c": 4.573}, "sites": [["Ba", "2c", "1/3", "2/3", 0], ["Au", "3f", 0.2081, 0, 0], ["Au", "3g", 0.6658, 0, 0.5], ["Si", "3g", 0.3332, 0, 0.5]], "relaxed_in": "r²SCAN", "before_relaxation": {"source": "a guess, made by putting other elements into a known structure and scaling its cell", "space_group": "P-62m", "cell": {"a": 7.92, "c": 4.614}, "sites": [["Ba", "2c", "1/3", "2/3", 0], ["Au", "3f", 0.2147, 0, 0], ["Au", "3g", 0.6682, 0, 0.5], ["Si", "3g", 0.3446, 0, 0.5]]}}, "values": {"formation_energy_eV_per_atom": -0.48, "energy_above_hull_meV_per_atom": 76, "cohesive_energy_eV_per_atom": 3.99, "band_gap_eV": 0.0, "states_at_fermi_level_per_eV_per_atom": 0.41, "unenhanced_sommerfeld_coefficient_mJ_per_K2_per_mol_of_atoms": 0.97, "density_g_per_cm3": 10.46, "volume_Å3_per_atom": 22.23, "magnetic_order": "none", "formation_energy_with_spin_orbit_eV_per_atom": -0.487, "band_gap_with_spin_orbit_eV": 0.0, "states_at_fermi_level_with_spin_orbit_per_eV_per_atom": 0.42, "dimensions_of_bonding": 3, "is_polar": false, "nearest_neighbours_Å": {"Au–Si": 2.49, "Ba–Au": 3.23}, "neighbours": {"Ba": "9 Au (3 at 3.23 and 6 at 3.47 Å) and 6 Si at 3.48 Å", "Au1": "2 Si at 2.49 Å (133° apart), 6 Au (2 at 2.83 and 4 at 3.24 Å) and 2 Ba at 3.23 Å", "Au2": "3 Si (1 at 2.61 and 2 at 2.62 Å), 4 Au at 3.24 Å and 4 Ba at 3.47 Å", "Si": "5 Au (2 at 2.49, 1 at 2.61 and 2 at 2.62 Å) and 4 Ba at 3.48 Å"}, "lowest_mixture_of_other_formulas": [{"formula": "BaAu3Si", "space_group": "P4/nmm", "share_of_atoms": 0.909, "formation_energy_eV_per_atom": -0.612, "structure_is_from": "OQMD"}, {"formula": "Si", "share_of_atoms": 0.091}], "energy_above_that_mixture_meV_per_atom": 76}, "notes_on_the_results": {"notes": ["DFT reaches this structure both by itself and after a learned potential has taken the relaxation's first steps. No distortion of lower symmetry was looked for, except any that an order of spins or orbitals brings, so the crystal may be unstable against one.", "No lower state came from starting with parallel or opposed spins."]}, "run_times": {"relaxation_and_ground_state": ["The learned potential PET-MAD, first guess at the structure, which DFT may not use (11 atoms): 9 s on 4 vCPUs (Intel Xeon).", "r²SCAN single point, 8 runs (11 atoms): from 11 s (200 k-points, light settings) to 31 s (200 k-points, spin-polarised, light settings) on 4 vCPUs (AMD EPYC), summing to 2.9 min.", "r²SCAN single point, 5 runs (spin-polarised, light settings): from 15 s (11 atoms, 200 k-points) to 40 s (22 atoms, 144 k-points) on 16 vCPUs (AMD EPYC), summing to 2.3 min.", "r²SCAN relaxation, 2 runs (11 atoms): 10 s (200 k-points, 6 steps) and 20 s (539 k-points, 5 steps) on 16 vCPUs (AMD EPYC).", "r²SCAN relaxation (11 atoms, 96 k-points, 4 steps): 16 s on 4 vCPUs (AMD EPYC).", "r²SCAN single point with band energies (11 atoms, 225 k-points, bands at 108 k-points): 19 s on 16 vCPUs (AMD EPYC).", "r²SCAN single point with density of states (11 atoms, 112 k-points, 896-point k-mesh for the density of states): 21 s on 4 vCPUs (AMD EPYC).", "r²SCAN+SOC single point with density of states (11 atoms, 112 k-points, 896-point k-mesh for the density of states): 32 s on 16 vCPUs (AMD EPYC).", "Together these used 73 vCPU-minutes."]}}